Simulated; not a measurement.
{"formula": "CsPdNpTe3", "space_group": "P2_1/m", "property": "orbital make-up of the electronic states", "method": {"name": "r²SCAN+rVV10, with Löwdin's projections of the states", "program": "our DFT code", "known_error": "In our tests on 61 crystals, our DFT code and VASP agreed within 0.05 eV on a centre and 1 point on a share nine times in ten, but another choice of orbitals often changes a share by 10 to 60% of itself, and typically moves a centre by 0.1 eV, or by 0.3 for an early metal's d and 0.7 for a metal's p."}, "notes": ["Our DFT code projects the states on free atoms' orbitals, made orthogonal by Löwdin's method, and our own script averages over energy, so counts and shares are approximate.", "A shell's centre is the mean energy of the middle 80% of its filled states, over all its element's atoms, and its marks are the means around their 10% and 90% points. Its count includes its share of the bonds, so a formally empty shell has one too.", "Energies are from the Fermi level, and states are counted down to −12 eV, or −17 for Cs 5p, Np 6d, Te 5s and Te 5p. A shell may have gaps between its marks, so its centre is a mean and needn't be a level. Weight in a distant band can pull a mark far out, and the centre too.", "In reality the 5f states of Np are much changed by spin–orbit coupling and by correlation, which are left out, so their figures are only a rough guide.", "Densities of states are of both spins, and are converged to about 5%, except beside narrow peaks and in dips. Those at the Fermi level are averaged over about 0.1 eV, so beside a steep edge they take in its tail.", "The empty d shell of Cs isn't projected on, though those of Ca, Sr and Ba are. So the other atoms' figures take in part of that weight, and can read up to about a fifth higher than they would beside one of those three.", "The rest of the states lies in shells that aren't named, such as most elements' outer s, or in no orbital, as between the atoms. Most metals' empty p shells aren't projected on, so their neighbours' counts and shares take in part of that weight.", "The d shell of Np is wide enough to take in part of the neighbours' states, so its weight in the filled states and at the Fermi level can be too high.", "These states are calculated without spin–orbit coupling, which would split Cs 5p and Te 5p.", "The remaining notes are on the crystal's structure and ground state.", "A partly filled 5f shell has several states in r²SCAN, and a calculation can end in one that is up to 0.1 eV per atom above the lowest, with another gap and another ranking of the magnetic orders. In our tests, r²SCAN's volumes for metals with moments on uranium, plutonium or americium ran from 6% too small to 15% too large.", "The ground state's moments on neptunium are the spins alone, without the orbital moments that spin–orbit coupling brings. The real moments on neptunium, and their order, may be quite different, and in many such metals they vanish.", "DFT can miss strong correlation in the 5f bands of neptunium, so the real states at the Fermi level may be quite different.", "r²SCAN+rVV10 can give a metal moments that are too large, or that the real one lacks, and can choose the wrong order."], "caution": "The crystal's structure or ground state is in some doubt; see the notes after the results.", "values": {"filled_shells": {"Cs 5p": {"electrons_per_atom": 6.0, "centre_eV": -8.85, "lower_mark_eV": -9.1, "upper_mark_eV": -8.7}, "Pd 4d": {"electrons_per_atom": 9.3, "centre_eV": -2.77, "lower_mark_eV": -4.3, "upper_mark_eV": -0.9}, "Np 6d": {"electrons_per_atom": 2.4, "centre_eV": null, "lower_mark_eV": null, "upper_mark_eV": -0.8}, "Np 5f": {"electrons_per_atom": 4.1, "centre_eV": -1.01, "lower_mark_eV": -1.8, "upper_mark_eV": -0.5}, "Te 5s": {"electrons_per_atom": 1.7, "centre_eV": -10.86, "lower_mark_eV": -11.7, "upper_mark_eV": -8.4}, "Te 5p": {"electrons_per_atom": 4.4, "centre_eV": -2.35, "lower_mark_eV": -4.2, "upper_mark_eV": -0.7}}, "states_at_the_fermi_level_per_eV_per_atom": 0.29, "mean_states_per_eV_per_atom_in_ranges_from_the_fermi_level": {"−1.5 to 0 eV": 1.02, "−0.3 to 0 eV": 0.59, "0 to 0.3 eV": 0.44, "0 to 1.5 eV": 0.56}, "shares_at_the_fermi_level_percent": {"Te 5p": 46, "Pd 4d": 25, "Np 5f": 17, "Np 6d": 7, "Te 5s": 1, "the rest": 4}, "states_at_the_fermi_level_per_eV_per_atom_of_its_element": {"Pd 4d": 0.43, "Np 6d": 0.12, "Np 5f": 0.29, "Te 5s": 0.006, "Te 5p": 0.27}}, "structure": {"cell": {"a": 10.166, "b": 4.402, "c": 10.667, "beta": 114.11}, "sites": [["Cs", "2e", 0.2219, 0.25, 0.2554], ["Pd", "2e", 0.0883, 0.25, 0.5988], ["Np", "2e", 0.6884, 0.25, 0.1483], ["Te", "2e", 0.1112, 0.25, 0.8672], ["Te", "2e", 0.5212, 0.25, 0.8327], ["Te", "2e", 0.8053, 0.25, 0.4632]], "relaxed_in": "r²SCAN+rVV10", "starting_structure": "a calculated one from the Alexandria database"}, "ground_state": {"method": "r²SCAN+rVV10", "program": "our DFT code", "energy_above_hull_meV_per_atom": 80, "magnetic_order": "antiferromagnetic"}, "notes_on_the_results": {"notes": ["Part of Np 6d lies far down, among the s bands, which pull its lower mark down to −10.2 eV, and can pull its centre too, which comes out at −3.11 eV, so neither is given as a value.", "Within 1.5 eV of the Fermi level the density of states, per eV and atom and averaged over about 0.1 eV, is highest (1.79) at +1.20 eV. It stays above half of that from +1.07 to +1.33 eV. Within 1.5 eV of the Fermi level it is lowest (0.13) at the upper end of that range.", "The remaining notes are on the crystal's structure and ground state.", "Against the structure on which the magnetic orders were first compared, the lowest one's relaxation strains the crystal by up to 1.3% and shifts atoms by up to 0.06 Å."]}, "run_times": {"this_property": ["Our DFT code, r²SCAN+rVV10 single point with density of states, with its SCF unconverged (24 atoms, 96 k-points, 420-point k-mesh for the density of states, spin-polarised): 12 min on 16 vCPUs (Intel Xeon).", "Our DFT code, r²SCAN+rVV10 single point with density of states (24 atoms, 96 k-points, 420-point k-mesh for the density of states, spin-polarised): 22 min on 32 vCPUs (Intel Xeon).", "Together these used 15 vCPU-hours."]}}